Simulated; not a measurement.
{"step": "Ti(CH3CH(CH3)O)3(NH2)* → Ti(CH3CH(CH3)O)2(NH2)* + CH3CH(CH3)O*", "face": "TiN(100)", "about": "Part of a network of reactions for the thermal atomic layer deposition of TiN on itself. The slab was cut from the crystal at rev-vdW-DF2's lattice (a = 4.230 Å), and is 6.4 Å thick, with its lowest 50% of atoms held and N and Ti outermost. In rev-vdW-DF2 it had the lowest surface energy of 6 endings with the film's own formula, of 6 low-index faces that aren't polar, each in its smallest cell. In rev-vdW-DF2's tests of this slab with Cl, CO and an adatom, a finer k-mesh than the energies' moved an energy of adsorption by up to 0.03 eV (1.4%), a wider cell (where the site was the same) by 0.010 eV (0.5%), and more held layers by 0.12 eV (6.2%), where the percentages are of those energies' mean size. Its low work function can bring the program's warning of density in the vacuum, but 7.5 Å more vacuum moved the energies of NH₃, NH₂ and Br by under 0.001 eV (0.1% of their binding). Vibrations are taken on a rigid slab, so by the reduced mass the stretch of a bond to one of its N, other than H's, can be a quarter or more too low.", "method": "Plane-wave PAW DFT in our DFT code. rev-vdW-DF2 made the structures and vibrations, from starts that learned potentials proposed, and r²SCAN+rVV10, optB88-vdW and RPBE are single points on those structures. optB88-vdW is close kin to rev-vdW-DF2, so their agreement shows little, and RPBE has no dispersion, so it binds large fragments too weakly. A star marks what is adsorbed. Each fragment is alone in its cell on a clean face, where a film that grows is crowded and rough. Energies are electronic, with no zero-point energy unless they say so. The slab is Ti60N60, with its lowest 60 atoms held, in a cell of 1.34 nm² by 27.5 Å, with a dipole correction. Its k-mesh is 2×2 shifted for structures and 2×2 shifted for energies, which are extrapolated from a Gaussian smearing of 0.2 eV. Each energy had a search for lower electronic states. rev-vdW-DF2's also tested for a magnet, and the other methods have spin only where it found one. Wavenumbers are with the slab held still, so by the reduced mass the stretch of a bond to one of its atoms is too low, by up to about half where that atom is much the lighter. Reactants and products are each at their lowest found, and apart, from runs that aren't among those timed here. Atoms count as bonded within 1.22 times the sum of their covalent radii plus 0.1 Å, and hollows of different stacking aren't told apart.", "search": "The learned potential PET-MAD began 18 scans and 40 guesses with the bonds half made, and refined the lowest, which it also tried at 24 other places. Another learned potential climbed from 32 copies of the lowest tops. DFT tried 2 of the lowest paths, and a lower one may exist. Moves between sites and conformers are taken to be faster than the step. One calculator jumped between all these structures, which is the likely cause of any warning on its trajectory's energy.", "known_errors": ["Against 15 barriers of small molecules on Ru, Rh, Ir and NiAl, derived from measurements (three are those of functionals that match molecular beams, one of them RPBE), the mean absolute error was 0.41 eV (46% of the mean size) in rev-vdW-DF2, 0.50 (55%) in r²SCAN+rVV10, 0.35 (39%) in optB88-vdW and 0.16 (18%) in RPBE. On average rev-vdW-DF2 put the 7 from the gas 0.56 eV (77%) too low, the 5 splittings on the surface 0.29 eV (31%) too low and the 3 recombinations 0.28 eV (22%) too high. In rev-vdW-DF2, 29 differences between them of over 0.2 eV (0.87 on average) were 58% off, and 86% had the right sign. So rev-vdW-DF2 missed our pass mark (0.2 eV and 25%, with differences under 50% off and 85% right in sign). RPBE met it. Trends between faces are barely tested. No measured case had a halogen, a precursor or a large ligand, or was on Mo or a silicide.", "In all 26 whole reactions that were checked against tabulated enthalpies (of metal halides, carbonyls and RuO₄), all four methods put the way from the gaseous precursor to the film too far uphill, by a mean 1.6 to 1.9 eV a molecule (47% to 57% of the mean size). Their spread doesn't show this error, and how it's shared among the steps is unknown.", "A random 162 steps were searched again on PET-MAD alone, about three times as hard and from another seed. In rev-vdW-DF2 its top was over 0.1 eV lower (about 14% of a typical barrier) in 24, and that much higher in 11. Only 10 of the lower ones were converged saddles that lead to the products, and those were at most 0.5 eV lower.", "As a test of the program alone, VASP made r²SCAN+rVV10 single points on the same structures for 1099 steps of smaller fragments without spin. Its barriers differed from our DFT code's by a mean 0.004 eV (0.6% of their mean size), and by at most 0.03."], "outcome": "The top is a saddle that was converged on DFT's forces, with a negative curvature along its mode. DFT relaxations from its two sides gave the structures before and after it. Those could stop at 0.05 eV/Å, so either may be a shelf and no true minimum.", "top_above_the_reactants_eV": {"rev-vdW-DF2": 1.7, "r²SCAN+rVV10": 1.82, "optB88-vdW": 1.7, "RPBE": 1.61, "range": "0.21 eV, 12% of their mean size (0.12 eV without RPBE)"}, "reaction_energy_eV": {"rev-vdW-DF2": 1.36, "r²SCAN+rVV10": 1.42, "optB88-vdW": 1.42, "RPBE": 0.67, "range": "0.75 eV, 62% of their mean size (0.06 eV without RPBE)", "signs": "agree"}, "rates": {"about": "By transition-state theory, at kT/h over the highest in free energy of the top and the two sides, with no tunnelling, diffusion or count of equivalent paths. Where two fragments meet, a constant is per site, and is to be multiplied by both coverages. The adsorbate's atoms vibrate harmonically on a rigid slab, with imaginary modes and those under 50 cm⁻¹ raised to that, which understates the entropy of what is loosely bound.", "°C": [200, 300, 400], "forward": {"rev-vdW-DF2_zero_point_change_to_the_top_eV": -0.05, "rev-vdW-DF2_prefactor_over_the_top_at_300_°C_per_s": "1.7e+13", "log10_rate_constant_per_s": {"rev-vdW-DF2": [-4.4, -1.3, 0.9], "r²SCAN+rVV10": [-5.6, -2.3, 0.0], "optB88-vdW": [-4.4, -1.3, 0.9], "RPBE": [-3.4, -0.5, 1.6], "range": [2.2, 1.8, 1.6], "range_without_RPBE": [1.2, 1.0, 0.9]}}, "backward": {"rev-vdW-DF2_zero_point_change_to_the_top_eV": -0.01, "rev-vdW-DF2_prefactor_over_the_top_at_300_°C_per_s": "3.7e+11", "log10_rate_constant_per_s": {"rev-vdW-DF2": [8.0, 8.6, 9.1], "r²SCAN+rVV10": [7.4, 8.1, 8.6], "optB88-vdW": [8.7, 9.2, 9.5], "RPBE": [1.6, 3.4, 4.6], "range": [7.1, 5.8, 4.9], "range_without_RPBE": [1.3, 1.1, 0.9]}}}, "in_rev-vdW-DF2": {"apart": {"Ti(CH3CH(CH3)O)3(NH2)*": "Ti to 1 N and 4 Ti; O to 1 Ti (×3); N to 1 Ti", "Ti(CH3CH(CH3)O)2(NH2)*": "Ti to 1 N and 4 Ti; O to 1 Ti (×2); N to 1 Ti", "CH3CH(CH3)O*": "O to 1 Ti"}, "along_the_path": {"before": {"eV_against_the_top_on_the_structures_mesh": -1.67, "parting_Ti1–O34_Å": 1.99, "bonded": "Ti to 1 N and 4 Ti; O to 1 Ti (×3); N to 1 Ti"}, "top": {"eV_against_the_top_on_the_structures_mesh": 0.0, "parting_Ti1–O34_Å": 3.62, "bonded": "Ti to 1 N and 4 Ti; O to 1 Ti (×2); O to 2 Ti; N to 1 Ti"}, "after": {"eV_against_the_top_on_the_structures_mesh": -0.49, "parting_Ti1–O34_Å": 5.0, "bonded": "Ti to 1 N and 4 Ti; O to 1 Ti (×3); N to 1 Ti"}}, "at_the_top": {"bonds_to_the_slab_Å": {"Ti1–N(s)": [1.93], "Ti1–Ti(s)": [2.74, 2.89, 3.0, 3.23], "O12–Ti(s)": [2.19], "O23–Ti(s)": [2.12], "O34–Ti(s)": [2.28, 2.34], "N35–Ti(s)": [2.27]}, "own_bonds_Å": {"C2–C6": 1.52, "C6–C8": 1.53, "Ti1–O12": 1.93, "C6–O12": 1.44, "C13–C17": 1.53, "C17–C19": 1.52, "Ti1–O23": 1.91, "C17–O23": 1.43, "C24–C28": 1.53, "C28–C30": 1.53, "C28–O34": 1.41, "Ti1–N35": 2.06}, "bader_charge_e": -0.87, "bader_charges_e": {"Ti1": 1.78, "C2": 0.02, "C6": 0.52, "C8": -0.02, "O12": -1.17, "C13": 0.0, "C17": 0.52, "C19": 0.02, "O23": -1.15, "C24": 0.02, "C28": 0.56, "C30": 0.01, "O34": -1.14, "N35": -1.28}, "work_function_eV": {"clean": 3.18, "with_it": 2.58}, "d_band_centre_of_the_bonded_atoms_when_clean_eV": 0.79, "largest_move_of_a_slab_atom_Å": 0.2, "wavenumbers_cm-1": "57i 38 48 55 65 72 80 88 104 117 122 133 147 164 173 191 207 228 242 246 248 251 266 281 295 305 315 320 351 379 415 416 424 435 456 494 511 517 576 587 601 618 810 824 828 889 892 903 903 904 907 930 941 946 1089 1095 1101 1104 1107 1114 1141 1148 1154 1274 1299 1302 1304 1316 1323 1325 1326 1327 1344 1346 1346 1414 1418 1419 1425 1428 1432 1433 1434 1438 1444 1467 1475 1479 2673 2834 2838 2899 2902 2912 2920 2921 2929 2969 2976 2983 2985 2988 2991 2992 2996 3008 3010 3013 3017 3360 3453", "structure_Å": "Ti1 0.00 0.00 1.95; C2 3.23 -1.45 3.73; H3 3.97 -1.44 2.91; H4 3.65 -2.03 4.57; H5 3.08 -0.41 4.07; C6 1.93 -2.08 3.25; H7 1.18 -2.03 4.07; C8 2.11 -3.54 2.87; H9 2.31 -4.15 3.76; H10 1.19 -3.91 2.39; H11 2.98 -3.65 2.20; O12 1.41 -1.31 2.16; C13 3.04 2.41 3.01; H14 3.54 2.72 3.95; H15 3.45 1.43 2.71; H16 3.29 3.17 2.25; C17 1.53 2.33 3.21; H18 1.33 1.72 4.12; C19 0.90 3.71 3.40; H20 -0.19 3.63 3.50; H21 1.13 4.35 2.52; H22 1.31 4.20 4.29; O23 0.91 1.67 2.11; C24 -1.34 -4.92 3.70; H25 -2.10 -5.32 4.38; H26 -0.54 -4.45 4.30; H27 -0.90 -5.76 3.13; C28 -1.94 -3.89 2.73; H29 -2.79 -4.40 2.20; C30 -2.54 -2.70 3.48; H31 -1.74 -2.13 3.99; H32 -3.04 -2.03 2.76; H33 -3.28 -3.01 4.23; O34 -0.98 -3.48 1.80; N35 -1.91 0.71 2.27; H36 -1.98 1.62 2.74; H37 -2.69 0.13 2.58; Ti(s) -2.10 0.90 0.01; Ti(s) -1.36 -2.17 -0.03; Ti(s) 1.66 -1.32 -0.02; Ti(s) 0.90 1.68 -0.01; N(s) -0.22 -0.22 0.05; Ti(s) -0.59 -4.87 -0.04"}}, "notes": ["Whatever has over nine atoms other than H is in a wider cell than the rest. Each energy is taken against its own cell's clean slab."], "run_times": ["a search for a fragment's poses with the learned potential PET-MAD (157 atoms): 1,625 s on 16 vCPUs (Intel Xeon).", "a search for a step's saddles with the learned potential PET-MAD (157 atoms): 3,161 s on 16 vCPUs (Intel Xeon).", "rev-vdW-DF2 search for a saddle and its ends in our DFT code, with the learned potential PET-MAD choosing the steps (157 atoms): 1,484 s on 16 vCPUs (AMD EPYC).", "rev-vdW-DF2 relaxation of a slab in our DFT code (120 atoms): 53 s on 16 vCPUs (AMD EPYC).", "rev-vdW-DF2 single point on a slab in our DFT code, with a search for lower electronic states, 3 runs (120 to 157 atoms): 42 to 694 s each on 16 vCPUs (AMD EPYC, Intel Xeon).", "r²SCAN+rVV10 single point on a slab in our DFT code, with a search for lower electronic states, 2 runs (120 to 157 atoms): 413 to 841 s each on 16 vCPUs (Intel Xeon).", "optB88-vdW single point on a slab in our DFT code, with a search for lower electronic states, 2 runs (120 to 157 atoms): 58 to 199 s each on 16 vCPUs (AMD EPYC, Intel Xeon).", "RPBE single point on a slab in our DFT code, with a search for lower electronic states, 2 runs (120 to 157 atoms): 42 to 52 s each on 16 vCPUs (AMD EPYC).", "searches for saddles and their ends with a learned potential, and not DFT (157 atoms): 40 s on one shared H100.", "rev-vdW-DF2 force constants of an adsorbate by finite differences in our DFT code, 7 runs (157 atoms): 866 to 1,741 s each on 16 vCPUs (AMD EPYC, Intel Xeon)."]}